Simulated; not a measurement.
{"formula": "C10H12N4O5S", "space_group": "P1", "property": "orbital make-up of the electronic states", "method": {"name": "r²SCAN+rVV10, with Löwdin's projections of the states", "program": "our DFT code", "known_error": "In our tests on 61 crystals, our DFT code and VASP agreed within 0.05 eV on a centre and 1 point on a share nine times in ten, but another choice of orbitals often changes a share by 10 to 60% of itself, and typically moves a centre by 0.1 eV, or by 0.3 for an early metal's d and 0.7 for a metal's p."}, "notes": ["Our DFT code projects the states on free atoms' orbitals, made orthogonal by Löwdin's method, and our own script averages over energy, so counts and shares are approximate.", "A shell's centre is the mean energy of the middle 80% of its filled states, over all its element's atoms, and its marks are the means around their 10% and 90% points. Its count includes its share of the bonds, so a formally empty shell has one too.", "Energies are from the valence-band top, and states are counted down to −12 eV. A shell may have gaps between its marks, so its centre is a mean and needn't be a level. Weight in a distant band can pull a mark far out, and the centre too.", "The shares of the highest filled and the lowest empty state are means over any states that are degenerate with them. Those within 0.3 eV can differ, since a flatter band nearby can outweigh that state.", "The rest of the states lies in shells that aren't named, such as most elements' outer s, or in no orbital, as between the atoms.", "The remaining notes are on the crystal's structure and ground state.", "In a crystal of molecules, the gap in r²SCAN+rVV10 was typically 35 to 45% narrower than by G₀W₀ in our tests."], "caution": "Some of these results are doubtful; see the notes after them.", "structure": {"cell": {"a": 5.15, "b": 7.134, "c": 8.774, "alpha": 110.72, "beta": 96.67, "gamma": 99.23}, "sites": [["C", "1a", 0, 0, 0], ["C", "1a", 0.0089, 0.8772, 0.546], ["C", "1a", 0.0199, 0.1002, 0.5761], ["C", "1a", 0.0502, 0.2895, 0.2551], ["C", "1a", 0.0657, 0.7238, 0.7418], ["C", "1a", 0.1162, 0.1026, 0.1671], ["C", "1a", 0.3089, 0.8039, 0.0244], ["C", "1a", 0.73, 0.7622, 0.5415], ["C", "1a", 0.7411, 0.2261, 0.0029], ["C", "1a", 0.7757, 0.6379, 0.6499], ["H", "1a", 0.0751, 0.8022, 0.4293], ["H", "1a", 0.1771, 0.6028, 0.7274], ["H", "1a", 0.2764, 0.2994, 0.535], ["H", "1a", 0.4329, 0.567, 0.3765], ["H", "1a", 0.4773, 0.2151, 0.8077], ["H", "1a", 0.5205, 0.4341, 0.9833], ["H", "1a", 0.6046, 0.8695, 0.5934], ["H", "1a", 0.6361, 0.6471, 0.735], ["H", "1a", 0.7554, 0.4774, 0.5696], ["H", "1a", 0.7793, 0.4645, 0.2332], ["H", "1a", 0.8873, 0.108, 0.4723], ["H", "1a", 0.9443, 0.1713, 0.6901], ["O", "1a", 0.1518, 0.412, 0.4012], ["O", "1a", 0.1878, 0.8642, 0.6778], ["O", "1a", 0.2878, 0.2026, 0.5902], ["O", "1a", 0.4369, 0.6711, 0.98], ["O", "1a", 0.6094, 0.6383, 0.3726], ["N", "1a", 0.1042, 0.8321, 0.9228], ["N", "1a", 0.5503, 0.2896, 0.9312], ["N", "1a", 0.8149, 0.0551, 0.9164], ["N", "1a", 0.8556, 0.342, 0.1649], ["S", "1a", 0.3583, 0.9867, 0.2295]], "relaxed_in": "r²SCAN+rVV10", "starting_structure": "a measured one from the Crystallography Open Database"}, "values": {"filled_shells": {"C 2p": {"electrons_per_atom": 2.3, "centre_eV": -5.97, "lower_mark_eV": -9.8, "upper_mark_eV": -2.2}, "H 1s": {"electrons_per_atom": 0.6, "centre_eV": -6.23, "lower_mark_eV": -10.1, "upper_mark_eV": -2.1}, "O 2p": {"electrons_per_atom": 4.6, "centre_eV": -4.04, "lower_mark_eV": -8.2, "upper_mark_eV": -1.2}, "N 2p": {"electrons_per_atom": 3.6, "centre_eV": -5.45, "lower_mark_eV": -10.4, "upper_mark_eV": -1.5}, "S 3p": {"electrons_per_atom": 3.8, "centre_eV": -3.76, "lower_mark_eV": -7.8, "upper_mark_eV": -0.7}}, "shares_within_0.3_eV_of_the_valence_band_top_percent": {"C 2p": 34, "N 2p": 24, "S 3p": 21, "O 2p": 18, "H 1s": 1, "the rest": 2}, "shares_within_0.3_eV_of_the_conduction_band_bottom_percent": {"C 2p": 59, "N 2p": 16, "O 2p": 13, "S 3p": 5, "H 1s": 1, "the rest": 6}, "shares_of_the_highest_filled_state_percent": {"C 2p": 33, "N 2p": 25, "S 3p": 20, "O 2p": 19, "H 1s": 1, "the rest": 2}, "shares_of_the_lowest_empty_state_percent": {"C 2p": 59, "N 2p": 14, "O 2p": 13, "S 3p": 7, "H 1s": 1, "the rest": 6}}, "ground_state": {"method": "r²SCAN+rVV10", "program": "our DFT code", "energy_above_hull_meV_per_atom": 192, "magnetic_order": "none"}, "notes_on_the_results": {"notes": ["What a shell has below the lowest energy that is counted, as in the 2s bands of N, O and F, is left out, so its count can be short. That limit may run through a band here, so the marks and centres of H 1s and N 2p may depend on it."]}, "run_times": {"this_property": ["Our DFT code, r²SCAN+rVV10 single point with density of states (32 atoms, 60 k-points, 693-point k-mesh for the density of states): 91 s on 16 vCPUs (AMD EPYC)."]}}